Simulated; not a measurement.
{"formula": "Sr2YCu2NiO7", "space_group": "Ima2", "property": "effective masses", "method": {"name": "r²SCAN+U without spin–orbit coupling or phonons, as the bare bands' conductivity masses, averaged over each edge's carriers at 300 K", "program": "The DFT code and BoltzTraP2 26.3.1", "known_error": "We have no test on magnets, whose masses depend strongly on the functional and the U."}, "notes": ["A carrier's mass is the harmonic mean over directions.", "The distance to the next band is the least at one k-point, among the states within 0.1 eV of the edge.", "The moments are held in their order, which a real crystal may have lost at 300 K. Another order, even of nearly the same energy, can halve or double a heavy mass.", "Values are capped at 50 mₑ. A heavier mass is only rough, and the interpolation's noise can make it far too light.", "These masses can depend strongly on the U, and with the same U two codes differed by a quarter in one of our tests. Real carriers in such a crystal may hop as small polarons, which are left out.", "Coordinates of k are in the reciprocal axes of the conventional cell.", "The remaining notes are on the crystal's structure and ground state.", "r²SCAN binds monovalent Cu in oxides too weakly against divalent Cu and the metal, by about 0.1 eV for each Cu atom in our test against measurement. So it makes Cu₂O unstable against CuO and Cu, though the real one is stable.", "r²SCAN+U can choose the wrong magnetic order, or give one to a crystal that really has none."], "caution": "Some of these results are doubtful; see the notes after them.", "values": {"electron_mass_mₑ": 1.0, "electron_masses_by_direction_mₑ": {"along b": 0.7, "along c": 0.71, "along a": 11}, "electron_density_of_states_mass_mₑ": 1.9, "effective_density_of_conduction_states_at_300_K_per_cm3": 6.3e+19, "conduction_bottom_at": "near k = (0.5, 0.5, 0.5)", "distance_to_the_next_conduction_band_of_its_spin_eV": 0.0, "hole_mass_mₑ": 0.66, "hole_masses_by_direction_mₑ": {"along b": 0.4, "along c": 0.49, "along a": "over 50"}, "hole_density_of_states_mass_mₑ": 2.1, "effective_density_of_valence_states_at_300_K_per_cm3": 7.8e+19, "valence_top_at": "near k = (0.07, 0.48, 0)", "distance_to_the_next_valence_band_of_its_spin_eV": 0.0}, "structure": {"cell": {"a": 22.705, "b": 5.45, "c": 5.381}, "sites": [["Sr", "8c", 0.152, 0.0104, 0], ["Y", "4a", 0, 0, 0.0021], ["Cu", "8c", 0.0735, 0.5, 0.0026], ["Ni", "4b", 0.25, 0.5685, 0.9578], ["O", "4b", 0.25, 0.6193, 0.6116], ["O", "8c", 0.0621, 0.247, 0.2499], ["O", "8c", 0.0651, 0.7481, 0.2548], ["O", "8c", 0.1742, 0.0379, 0.5199]], "relaxed_in": "r²SCAN+U (U = 2.4 eV on Ni)", "starting_structure": "a calculated one from the Alexandria database"}, "ground_state": {"method": "r²SCAN+U", "program": "dft", "energy_above_hull_meV_per_atom": 60, "magnetic_order": "antiferromagnetic"}, "notes_on_the_results": {"notes": ["Holes, whose edge lies at a point near k = (0.07, 0.48, 0): 0.40 mₑ along b, 0.49 along c and 100 along a, with a harmonic mean of 0.66. Their density-of-states mass, with all bands and valleys, is 2.12 mₑ. At the edge's own wavevector, the next band of its spin lies 0.03 eV lower. Among the states within 0.1 eV of the edge, that vertical distance falls to zero.", "HSE06 puts the conduction bottom at Γ, so the electrons' masses may differ from these.", "The gap of these bands, 0.42 eV, is well under HSE06's, 2.15, but HSE06 can overstate the gaps of such compounds, so either may be the nearer.", "The real crystal may be a metal, without these band edges.", "The remaining notes are on the crystal's structure and ground state.", "The crystal has moments on Cu, which has no U, and in our tests on such compounds the gap in r²SCAN+U was typically a third of HSE06's."]}, "run_times": {"this_property": ["r²SCAN+U single point with band energies, 7 runs (26 atoms, 147 k-points, spin-polarised): from 62 s (bands at 2 k-points) to 4.0 min (bands at 320 k-points) on 16 vCPUs (AMD EPYC), summing to 20 min.", "BoltzTraP2, band interpolation and Boltzmann transport (26 atoms, 10 bands, 841 irreducible k-points): 28 s on 4 vCPUs (AMD EPYC).", "Together these used 5.4 vCPU-hours."]}}